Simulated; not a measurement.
{"formula": "Sr(AsF6)2", "space_group": "I-42d", "property": "band gap", "method": {"name": "HSE06, without phonons or spin–orbit coupling, but for the values that name the coupling", "program": "dft"}, "notes": ["Coordinates of k are in the reciprocal axes of the conventional cell."], "structure": {"cell": {"a": 7.994, "c": 16.248}, "sites": [["Sr", "4a", 0, 0, 0], ["As", "8c", 0, 0, 0.2202], ["F", "16e", 0.0506, 0.1398, 0.8601], ["F", "16e", 0.0553, 0.1456, 0.7087], ["F", "16e", 0.0756, 0.2075, 0.2169]], "relaxed_in": "r²SCAN", "starting_structure": "a guess, made by putting other elements into another crystal's structure, and relaxing or resizing it with learned potentials"}, "values": {"band_gap_eV": 8.26, "gap_type": "direct", "valence_top_at": "Γ", "conduction_bottom_at": "Γ", "least_direct_gap_eV": 8.26, "band_gap_with_spin_orbit_eV": 8.26}, "ground_state": {"method": "r²SCAN", "program": "dft", "energy_above_hull_meV_per_atom": 0, "band_gap_eV": 6.68, "magnetic_order": "none"}, "notes_on_the_results": {"notes": ["The valence bands are as high at the zone-boundary point k = (0.5, 0, 0.5), to within 0.01 eV.", "Spin–orbit coupling doesn't change the gap in r²SCAN on this structure, and so is taken not to change HSE06's."], "on_the_method": {"known_error": "In our tests on 19 halides to which it gave over 6 eV, HSE06 was 2 eV narrower than the measured gap on average."}}, "run_times": {"this_property": ["HSE06 single point with band energies (30 atoms, 16 k-points, bands at 2 k-points): 88 s on 16 vCPUs (AMD EPYC).", "r²SCAN+SOC single point with band energies (30 atoms, 16 k-points, with a search for the band edges over many further k-points): 2.0 min on 16 vCPUs (AMD EPYC).", "Together these used 56 vCPU-minutes.", "Of these, the runs added for a study of the band edges with spin–orbit coupling (methods run: r²SCAN+SOC) used 32 vCPU-minutes.", "A calculation may also rest on runs that weren't added for it."]}}